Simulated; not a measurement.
{"formula": "LaPd2O4", "space_group": "I4_1/a", "property": "plasma frequency and Fermi velocity", "method": {"name": "r²SCAN", "program": "The DFT code and BoltzTraP2 26.3.1", "known_error": "In our tests on 28 metals, its plasma frequencies missed the measured ones by 13% in the median and were mostly too high, most of all in the magnets Fe and FeSn, at 1.7 and 2.6 times the measured."}, "notes": ["BoltzTraP2 interpolated the bands from 476 irreducible k-points. The sums over the Fermi surface are at 300 K, without spin–orbit coupling. The plasma frequency is Drude's, unscreened. All electrons are taken to have one mean free path λ, which isn't calculated. Correlations that make electrons heavier are left out.", "These are the figures of the magnetic order that is given, and can change much with that order.", "The remaining notes are on the crystal's structure and ground state.", "Without a U, r²SCAN can turn an insulating oxide or halide with moments into a metal.", "r²SCAN can give a metal moments that are too large, or that the real one lacks, and can choose the wrong order."], "caution": "The crystal's structure or ground state is in some doubt; see the notes after the results.", "values": {"plasma_frequency_eV": 1.98, "rms_fermi_velocity_1e5_m_per_s": 1.83, "resistivity_times_mean_free_path_1e-16_ohm_m2": 27.9, "lowest_plasma_frequency_eV": 0.65, "highest_plasma_frequency_eV": 2.38, "resistivity_times_mean_free_path_along_best_axis_1e-16_ohm_m2": 19.8, "resistivity_times_mean_free_path_along_worst_axis_1e-16_ohm_m2": 146, "spin_polarisation_of_current_percent": 9}, "structure": {"origin_choice": 2, "cell": {"a": 5.942, "c": 10.296}, "sites": [["La", "4a", 0, 0.25, 0.125], ["Pd", "8d", 0, 0, 0.5], ["O", "16f", 0.1496, 0.0432, 0.3265]], "relaxed_in": "r²SCAN", "starting_structure": "a calculated one from the Materials Project"}, "ground_state": {"method": "r²SCAN", "program": "dft", "energy_above_hull_meV_per_atom": 0, "magnetic_order": "ferromagnetic", "kind_of_order_is_decided_in_this_method": false}, "notes_on_the_results": {"notes": ["The plasma frequency is 2.38 eV in the ab plane and 0.65 along c, with a root mean square of 1.98.", "The resistivity times λ is 19.8 × 10⁻¹⁶ Ω m² in the ab plane and 146 along c, with a harmonic mean of 27.9.", "The mean plasma frequency is 1.46 eV for the majority spin and 1.34 eV for the minority spin, which add in squares. In these sums the two spins have 0.18 and 0.40 states per eV and atom, with root-mean-square velocities of 2.44 and 1.48 × 10⁵ m/s. With one relaxation time, the current's spin polarisation is 9%, in favour of the majority spin.", "The remaining notes are on the crystal's structure and ground state.", "The magnetic order is undecided, since the lowest states are too close to rank with confidence."]}, "run_times": {"this_property": ["r²SCAN single point with band energies, 5 runs (14 atoms, 576 k-points, spin-polarised): from 1.9 min (bands at 320 k-points) to 3.9 min (bands at 476 k-points) on 16 vCPUs (AMD EPYC), summing to 12 min.", "BoltzTraP2, band interpolation and Boltzmann transport, 3 runs (14 atoms, 10 bands): from 4 s (67 irreducible k-points) to 5 s (476 irreducible k-points) on 4 vCPUs (Intel Xeon), summing to 14 s.", "Together these used 3.2 vCPU-hours."]}}